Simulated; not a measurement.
{"formula": "Dy(IO3)3", "space_group": "P2_1/c", "property": "point defect", "of": {"defect": "F on O's site", "site": ["O", "4e", 0.3664, 0.6633, 0.0474]}, "method": {"name": "DD-RSH-CAM supercell at one k-point, with the atoms held where r²SCAN left them after a search in PBEsol, and corrected for its size", "program": "VASP 6.6.1, with our DFT code for the band gap and the permittivities, and pydefect 0.10.1 for the correction", "known_error": "Seventeen donors' levels were 0.19 eV from measured ones on average, but the six deeper than 0.1 eV were 0.4 off and the worst 1.7."}, "notes": ["VASP then ran DD-RSH-CAM on four of the defect's structures and on the perfect cell, with the atoms held. Those are the states that were stable in r²SCAN or might become so, and the hybrid hasn't tested any other charge. The valence-band top is the perfect cell's highest level, moved by r²SCAN's step from its k-point to the true top, and the gap of 6.3 eV is DD-RSH-CAM's by our DFT code. These values leave out spin–orbit coupling, which narrows the ground state's gap by 0.05 eV. The 4f electrons of Dy are held in the core, so any band edge, level or trapping that they would bring is left out. DD-RSH-CAM's share of exact exchange falls from 100% at short range to 27% at long range, which is the inverse of the crystal's electronic permittivity, and is half way between at 0.4 Å.", "Only the nearest neighbours are listed, so longer bonds may be left out.", "In our tests on nine oxides of Zn, Cd or main-group metals, DD-RSH-CAM's gap was always wider than the measured one, by 0.7 eV on average. So this gap may be too wide, and levels may lie nearer one edge or both than is given.", "The remaining notes are on the crystal's structure and ground state.", "Dy is calculated as trivalent, with its 4f electrons held in the core, so their moment and levels are left out. Its PAW file is pslibrary's, regenerated with an added f projector that was set by agreement with VASP.", "The gap in r²SCAN is usually too narrow, but the 4f levels that are left out, above all Pr's and Tb's, can really lie inside a wide gap, and make the real one narrower still.", "The ground state's values with spin–orbit coupling are our DFT code's without it, plus the changes that VASP finds in r²SCAN, since our DFT code can't add it with our PAW files that hold 4f electrons in the core."], "caution": "Some of these results are doubtful; see the notes after them.", "structure": {"cell": {"a": 7.072, "b": 8.544, "c": 13.354, "beta": 99.3}, "sites": [["Dy", "4e", 0.17, 0.2426, 0.1452], ["I", "4e", 0.1641, 0.704, 0.1107], ["I", "4e", 0.2683, 0.025, 0.8894], ["I", "4e", 0.3298, 0.5448, 0.8558], ["O", "4e", 0.0206, 0.5268, 0.3893], ["O", "4e", 0.0313, 0.167, 0.4915], ["O", "4e", 0.1503, 0.6971, 0.8233], ["O", "4e", 0.1489, 0.5236, 0.1807], ["O", "4e", 0.2217, 0.2119, 0.8234], ["O", "4e", 0.3221, 0.0847, 0.0201], ["O", "4e", 0.3369, 0.0307, 0.2296], ["O", "4e", 0.3664, 0.6633, 0.0474], ["O", "4e", 0.4675, 0.1716, 0.6399]], "relaxed_in": "r²SCAN", "starting_structure": "a calculated one from the Materials Project"}, "values": {"host_band_gap_eV": 6.32, "stable_charges": [1, 0, -1], "transition_levels": [{"charges": "+1/0", "above_valence_band_eV": 3.34, "below_conduction_band_eV": 2.98}, {"charges": "0/-1", "above_valence_band_eV": 3.98, "below_conduction_band_eV": 2.34}]}, "ground_state": {"method": "r²SCAN", "program": "our DFT code", "energy_above_hull_meV_per_atom": 0, "magnetic_order_without_4f_moments": "none"}, "notes_on_the_results": {"notes": ["Charges from +1 to −1 were calculated, in a supercell of 104 atoms whose images lie 11.1 Å apart. There, at one mean-value k-point, away from Γ, VASP relaxed twelve defect structures with PBEsol, and then, with r²SCAN, the best at each charge that the defect held. A relaxation stops, often at its first step in the second functional, once it is predicted to gain under 4 meV more in the first or 8 meV in the second, and that gain is counted. One that runs out of steps may have up to 50 meV left. The size correction (after Kumagai and Oba) uses a static permittivity of 8.3 to 9.8 by axis. Of three sites it is on the one that is lowest at a charge of +1, by 0.19 and 0.23 eV in PBEsol. Its other charges were started only there, and on another site its levels may differ. Of the nine sites that O has, only three were calculated.", "As the Fermi level rises through the gap, the defect's charge goes from +1 to 0, then −1. (+1/0) lies 3.34 eV above the valence-band top and 2.98 eV below the conduction-band bottom. (0/−1) lies 3.98 eV above the valence-band top and 2.34 eV below the conduction-band bottom.", "Counting from the valence-band top, the study from r²SCAN's energies, in HSE06's gap of 4.9 eV, has (+1/0) at 2.03 eV; (0/−1) unsettled at 3.26 eV. That puts (+1/0) 2.87 eV below HSE06's conduction-band bottom. That study's energy at a charge of 0 isn't plain r²SCAN's, whose self-interaction tends to spread a carrier. The trapped electron's energy is taken from its orbital, as calculated in the same structure without that carrier. Not all of that study's levels are settled.", "At a charge of +1, it has 1 I at 1.98 Å, where O had 1 I at 1.81 Å, and lies 0.4 Å off the site. At a charge of 0, with one unpaired electron and 77% of the atoms' spin on one I and one O, it has 2 I at 2.32 to 2.61 Å and 2 O at 2.70 to 2.76 Å, where O had 2 I at 1.81 to 2.72 Å and 2 O at 2.79 Å, and one O atom has moved 0.9 Å towards the defect's site. At a charge of −1, it has 2 I at 2.32 to 2.45 Å and 1 O at 2.73 Å, where O had 1 I at 1.81 Å and 1 O at 2.93 Å (of which 1 I is now 3.04 Å away), and lies 0.7 Å off the site.", "At a charge of 0, DD-RSH-CAM leaves a force of 1.6 eV/Å, net of any in the perfect cell, on an atom, so that state might gain up to some tenths of an eV by relaxing. With self-interaction taken out, the study in r²SCAN traps an electron 2.87 eV from the conduction-band bottom, at a charge of 0. Methods can differ by half an eV or more on such a carrier, even on one structure.", "Another form of this crystal is 5 meV per atom lower, so this one may be unstable to a distortion that this supercell can't hold."]}, "run_times": {"this_property": ["Our DFT code, r²SCAN DFPT permittivity and Born charges with their ground state (52 atoms, 18 k-points, 32-point k-mesh for the field's response in a reduced basis): 13 min on 16 vCPUs (AMD EPYC).", "Our DFT code, RPA@r²SCAN dielectric matrix at one q-point with its ground state (52 atoms, 2 k-points, 3,322 empty bands, 100 eV screening cutoff): 7.1 min on 16 vCPUs (Intel Xeon).", "Our DFT code, DD-RSH-CAM single point (52 atoms, 12 k-points): 9.6 min on 32 vCPUs (Intel Xeon).", "Our DFT code, DD-RSH-CAM's screened stand-in single point with band energies (52 atoms, 12 k-points, bands at 3 k-points): 11 min on 32 vCPUs (Intel Xeon).", "Our DFT code, r²SCAN single point (52 atoms, 18 k-points): 11 s on 16 vCPUs (AMD EPYC).", "Our DFT code, HSE06 single point with band energies (52 atoms, 12 k-points, bands at 3 k-points): 6.0 min on 32 vCPUs (AMD EPYC).", "Our DFT code, r²SCAN single point with band energies (52 atoms, 24 k-points, bands at 4 k-points): 29 s on 16 vCPUs (AMD EPYC).", "Our DFT code, r²SCAN DFPT Γ-point phonons, permittivity and Born charges with their ground state (52 atoms, 18 k-points, 32-point k-mesh for the field's response in a reduced basis): 1.8 h on 16 vCPUs (AMD EPYC).", "pydefect, finite-size charge corrections, 20 runs: 2 to 4 s each on 4 vCPUs, summing to 55 s.", "Its runs, timed or not, include those on the perfect crystal, and the semilocal search for the defect's structures."]}}